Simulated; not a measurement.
{"formula": "Rh2NiGe", "space_group": "Fmmm", "property": "band gap", "method": {"name": "HSE06, without phonons or spin–orbit coupling", "program": "dft", "known_error": "In our tests HSE06 closed several narrow gaps, of up to 0.3 eV, and an optical one of 0.75 eV. A zero can also be false where the real crystal has a lower symmetry."}, "notes": ["The remaining notes are on the crystal's structure and ground state.", "r²SCAN can give a metal moments that are too large, or that the real one lacks, and can choose the wrong order."], "caution": "The crystal's structure or ground state is in some doubt; see the notes after the results.", "values": {"band_gap_eV": 0.0}, "structure": {"cell": {"a": 6.733, "b": 7.802, "c": 7.916}, "sites": [["Rh", "8f", 0.25, 0.25, 0.25], ["Rh", "8g", 0.2061, 0, 0], ["Ni", "8h", 0, 0.2804, 0], ["Ge", "8i", 0, 0, 0.2701]], "relaxed_in": "r²SCAN", "starting_structure": "a calculated one from the Alexandria database"}, "ground_state": {"method": "r²SCAN", "program": "dft", "energy_above_hull_meV_per_atom": 61, "band_gap_eV": 0.0, "magnetic_order": "ferromagnetic", "kind_of_order_is_decided_in_this_method": false}, "notes_on_the_results": {"notes": ["Neither spin has a gap at the Fermi level in HSE06.", "The remaining notes are on the crystal's structure and ground state.", "Another structure of this formula, one built by analogy with a form of Rh₂MnGe, in space group Fm-3m, lies 27 meV per atom below the crystal.", "The magnetic order is undecided, since the lowest states are too close to rank with confidence."]}, "run_times": {"this_property": ["HSE06 single point with band energies (8 atoms, 6×6×6 k-mesh, bands at 7 k-points, spin-polarised): 57 s on 16 vCPUs (AMD EPYC).", "HSE06 single point (8 atoms, 6×6×6 k-mesh, spin-polarised): 39 s on 16 vCPUs (AMD EPYC).", "Together these used 26 vCPU-minutes."]}}